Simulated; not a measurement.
{"formula": "Ba6Ag2N", "space_group": "P2_1/c", "property": "surface energy and work function", "of": {"face": "(0 1 0)", "terminations": ["Ba, with Ba at 1.01 Å beneath it as cut", "Ba, with Ba at 1.00 Å beneath it as cut"]}, "method": {"name": "r²SCAN on a slab", "program": "dft", "known_error": "In our r²SCAN tests on four faces of Fe and Ni, work functions were 0.25 to 1.0 eV too low, and Fe's mean surface energy matched measurement; other magnets' are untested."}, "notes": ["The slab was started in the crystal's magnetic order, and no other was tried at the face.", "The surface stress is rough: in our test on one face of a metal, it went from 0.8 to 1.9 N/m with the mesh and the thickness.", "The cut isn't flat, but goes round some atoms.", "The cut breaks 9.2 Ba–Ag (3.42 to 3.84 Å) bonds per nm², for the two new faces together.", "The slab's two sides differ, so its energy and stress are their means, and any pair of numbers is in the order of the terminations.", "The slab is bare and stoichiometric. A learned potential (PET-OMat) chose its cut and starting positions, from which r²SCAN relaxed it, with its middle held. A reconstruction may have been missed, and no other thickness was tried.", "The remaining notes are on the crystal's structure and ground state.", "r²SCAN can give a metal moments that are too large, or that the real one lacks, and can choose the wrong order."], "caution": "The crystal's structure or ground state is in some doubt; see the notes after the results.", "values": {"mean_surface_energy_J_per_m2": 0.46, "work_function_eV": [2.48, 2.47], "mean_tensile_surface_stress_averaged_over_directions_N_per_m": 0.3, "outer_atoms_move_out_from_slab_middle_A": [{"Ba": -0.14}, {"Ba": -0.14}]}, "structure": {"cell": {"a": 7.83, "b": 8.474, "c": 13.491, "beta": 124.76}, "sites": [["Ba", "4e", 0.1291, 0.0259, 0.2345], ["Ba", "4e", 0.2165, 0.7131, 0.0522], ["Ba", "4e", 0.3444, 0.1681, 0.0532], ["Ag", "4e", 0.2854, 0.0932, 0.748], ["N", "2a", 0, 0, 0]], "relaxed_in": "r²SCAN", "starting_structure": "a calculated one from the Alexandria database", "slab": {"atoms": 36, "thickness_A": 16.9, "surface_cell": {"a": 7.83, "b": 11.08, "gamma": 90.7}}}, "ground_state": {"method": "r²SCAN", "program": "dft", "energy_above_hull_meV_per_atom": 14, "magnetic_order": "ferromagnetic", "kind_of_order_is_decided_in_this_method": false}, "notes_on_the_results": {"notes": ["Another cut of this face gives 0.39 J/m², as the mean of its two sides.", "The remaining notes are on the crystal's structure and ground state.", "The magnetic order is undecided, since a rougher run with opposed spins, which are slight within the atomic spheres, ended near or below parallel spins and wasn't followed up.", "A distortion to a lower symmetry shifts atoms by up to 0.03 Å, which is averaged out in the structure that is given."]}, "run_times": {"this_property": ["The learned potential PET-OMat, first guess at the structure, which DFT may not use (18 atoms): 9 s on 4 vCPUs (AMD EPYC).", "The learned potential PET-OMat, screening and relaxations of candidate slabs, 3 runs (at most 96 atoms): from 70 s (1 face) to 6.4 min (13 faces) on 16 vCPUs (AMD EPYC), summing to 9.0 min.", "r²SCAN relaxation in a fixed cell, 5 runs (spin-polarised, cell with vacuum): from 15 min (18 atoms, 25 k-points, 6 steps) to 39 min (36 atoms, 15 k-points, 6 steps) on 16 vCPUs (Intel Xeon), summing to 2.3 h.", "r²SCAN single point, 9 runs (spin-polarised): from 3.2 min (18 atoms, 49 k-points, cell with vacuum) to 24 min (36 atoms, 35 k-points, cell with vacuum) on 16 vCPUs, summing to 92 min.", "Together these used 64 vCPU-hours.", "These runs were for 5 cuts of its faces together."]}}